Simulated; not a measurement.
{"material": "amorphous Ta₀.₇Ti₀.₃O₂.₃₅ on GaN", "family": "amorphous insulators on GaN and silicon carbide", "design": {"channel": "GaN", "host": "Ta", "guest": "Ti", "share": 0.3, "nitrogen": 0}, "what": "one periodic stack of amorphous Ta₀.₇Ti₀.₃O₂.₃₅ and GaN(0001), with two interfaces", "formula": "Ga120Ta22Ti9H18N120O82", "method": "Quenched from the melt with the learned potential PET-MAD, and partly relaxed in r²SCAN with the channel's inner planes held. The barriers use this stack's line-up, HSE06 edges for the channel, and dielectric-dependent PBE0 edges for the vibrating glass. The channel is two mirrored halves, whose backs are capped with hydrogen and face each other across a gap.", "check_against_measurements": {"summary": "Barriers for holes were compared with 18 photoemission values from three groups, mostly of simple oxides on GaN. A change of insulator within one group's values was 0.63 eV off, against 1.03 eV for predicting no change, but among the metal oxides alone it was hardly better than predicting no change. Barriers for electrons failed the same check (1.6 eV off, no better than no change), and oxynitrides, the interface's own dipole and the other properties are unchecked.", "properties": {"barrier for holes": {"bar": "missed, with an error in a change of 0.63 eV, where 0.5 was allowed and predicting no change gives 1.03", "least_change_taken_as_resolved": "0.65 eV"}}, "failed": {"barrier for electrons": "an error in a change of 1.63 eV, against a bar of 0.50 and 1.60 for predicting no change"}}, "known_limit": "Against 12 measured cases on GaN and SiC, ten of this method's conduction edges were within about 0.8 eV, as often high as low. MgO's was about 3 eV too low, and that of an oxide of Al and Ti 1.5 eV too high. So a change in the barrier for electrons between insulators was no better than predicting none.", "caveats": ["By our own rule, a cell is partly crystallised if its cations' strongest Bragg peak is over half a perfect crystal's. Glassy ones have 0.15 to 0.4 of it, and some lie between.", "The hybrid's gaps of these glasses can miss those of real films by about 2 eV either way. Silica's is 9.9 eV against a measured 8.9 (Afanas'ev and Stesmans, 2000), and MgO's barriers on GaN are 2.3 eV for holes and 0.1 for electrons, against a measured 1.2 and 2.8 (Supardan and colleagues, 2019)."], "against_photoemission": "This very pair wasn't compared. In the check's Ta₂O₅ on GaN, the insulator's conduction edge over the channel's valence edge is 0.78 eV above one group's measured value, and the barrier for holes is 0.44 eV above one group's measured value. This design may miss by another amount.", "quench_ps": 13.8, "partly_crystallised": false, "strongest_bragg_peak_of_the_cations": 0.286, "barriers_ev": {"electrons": 0.984, "holes": 1.06}, "r2scan_gap_at_one_k_point_ev": 2.027, "largest_force_left_ev_angstrom": 0.162, "structure_from_learned_potential": {"lattice_angstrom": [[9.567, 5.524, 0.0], [-9.567, 5.524, 0.0], [0.0, 0.0, 46.851]], "sites_fractional": [["Ga", 0.9968, 0.5018, 0.5984], ["Ga", 0.169, 0.8385, 0.5985], ["Ga", 0.9997, 0.0009, 0.5992], ["Ga", 0.1668, 0.3396, 0.5982], ["Ga", 0.3348, 0.6707, 0.6006], ["Ga", 0.3385, 0.1694, 0.5987], ["Ga", 0.4985, 0.5012, 0.5976], ["Ga", 0.6693, 0.8393, 0.5997], ["Ga", 0.5004, 0.0008, 0.5976], ["Ga", 0.6683, 0.3404, 0.5993], ["Ga", 0.8377, 0.672, 0.5987], ["Ga", 0.8379, 0.1679, 0.6009], ["N", 0.1665, 0.6685, 0.5862], ["N", 0.335, 0.0033, 0.584], ["N", 0.1692, 0.1706, 0.5869], ["N", 0.3337, 0.505, 0.585], ["N", 0.5017, 0.8341, 0.5852], ["N", 0.5016, 0.3359, 0.5842], ["N", 0.6679, 0.6704, 0.5865], ["N", 0.8355, 0.0037, 0.585], ["N", 0.6713, 0.172, 0.5871], ["N", 0.833, 0.504, 0.5844], ["N", 0.0021, 0.8374, 0.5844], ["N", 0.9976, 0.3351, 0.5847], ["Ga", 0.1669, 0.6669, 0.5441], ["Ga", 0.3334, 0.0004, 0.5431], ["Ga", 0.1671, 0.167, 0.5442], ["Ga", 0.3332, 0.501, 0.5435], ["Ga", 0.5002, 0.8328, 0.5437], ["Ga", 0.5005, 0.3333, 0.5432], ["Ga", 0.6673, 0.6676, 0.544], ["Ga", 0.8337, 0.0008, 0.5437], ["Ga", 0.6683, 0.168, 0.5444], ["Ga", 0.8333, 0.5004, 0.5433], ["Ga", 0.0003, 0.8339, 0.5434], ["Ga", 0.9989, 0.333, 0.5435], ["N", 0.0, 0.5, 0.5298], ["N", 0.1667, 0.8333, 0.5298], ["N", 0.0, 0.0, 0.5298], ["N", 0.1667, 0.3333, 0.5298], ["N", 0.3333, 0.6667, 0.5298], ["N", 0.3333, 0.1667, 0.5298], ["N", 0.5, 0.5, 0.5298], ["N", 0.6667, 0.8333, 0.5298], ["N", 0.5, 0.0, 0.5298], ["N", 0.6667, 0.3333, 0.5298], ["N", 0.8333, 0.6667, 0.5298], ["N", 0.8333, 0.1667, 0.5298], ["Ga", 0.0, 0.5, 0.488], ["Ga", 0.1667, 0.8333, 0.488], ["Ga", 0.0, 0.0, 0.488], ["Ga", 0.1667, 0.3333, 0.488], ["Ga", 0.3333, 0.6667, 0.488], ["Ga", 0.3333, 0.1667, 0.488], ["Ga", 0.5, 0.5, 0.488], ["Ga", 0.6667, 0.8333, 0.488], ["Ga", 0.5, 0.0, 0.488], ["Ga", 0.6667, 0.3333, 0.488], ["Ga", 0.8333, 0.6667, 0.488], ["Ga", 0.8333, 0.1667, 0.488], ["N", 0.1667, 0.6667, 0.4743], ["N", 0.3333, 1.0, 0.4743], ["N", 0.1667, 0.1667, 0.4743], ["N", 0.3333, 0.5, 0.4743], ["N", 0.5, 0.8333, 0.4743], ["N", 0.5, 0.3333, 0.4743], ["N", 0.6667, 0.6667, 0.4743], ["N", 0.8333, 1.0, 0.4743], ["N", 0.6667, 0.1667, 0.4743], ["N", 0.8333, 0.5, 0.4743], ["N", 0.0, 0.8333, 0.4743], ["N", 1.0, 0.3333, 0.4743], ["Ga", 0.1667, 0.6667, 0.4326], ["Ga", 0.3333, 1.0, 0.4326], ["Ga", 0.1667, 0.1667, 0.4326], ["Ga", 0.3333, 0.5, 0.4326], ["Ga", 0.5, 0.8333, 0.4326], ["Ga", 0.5, 0.3333, 0.4326], ["Ga", 0.6667, 0.6667, 0.4326], ["Ga", 0.8333, 1.0, 0.4326], ["Ga", 0.6667, 0.1667, 0.4326], ["Ga", 0.8333, 0.5, 0.4326], ["Ga", 0.0, 0.8333, 0.4326], ["Ga", 1.0, 0.3333, 0.4326], ["N", 0.0, 0.5, 0.4189], ["N", 0.1667, 0.8333, 0.4189], ["N", 0.0, 0.0, 0.4189], ["N", 0.1667, 0.3333, 0.4189], ["N", 0.3333, 0.6667, 0.4189], ["N", 0.3333, 0.1667, 0.4189], ["N", 0.5, 0.5, 0.4189], ["N", 0.6667, 0.8333, 0.4189], ["N", 0.5, 0.0, 0.4189], ["N", 0.6667, 0.3333, 0.4189], ["N", 0.8333, 0.6667, 0.4189], ["N", 0.8333, 0.1667, 0.4189], ["Ga", 0.0, 0.5, 0.3771], ["Ga", 0.1667, 0.8333, 0.3771], ["Ga", 0.0, 0.0, 0.3771], ["Ga", 0.1667, 0.3333, 0.3771], ["Ga", 0.3333, 0.6667, 0.3771], ["Ga", 0.3333, 0.1667, 0.3771], ["Ga", 0.5, 0.5, 0.3771], ["Ga", 0.6667, 0.8333, 0.3771], ["Ga", 0.5, 0.0, 0.3771], ["Ga", 0.6667, 0.3333, 0.3771], ["Ga", 0.8333, 0.6667, 0.3771], ["Ga", 0.8333, 0.1667, 0.3771], ["N", 0.1667, 0.6667, 0.3635], ["N", 0.3333, 1.0, 0.3635], ["N", 0.1667, 0.1667, 0.3635], ["N", 0.3333, 0.5, 0.3635], ["N", 0.5, 0.8333, 0.3635], ["N", 0.5, 0.3333, 0.3635], ["N", 0.6667, 0.6667, 0.3635], ["N", 0.8333, 1.0, 0.3635], ["N", 0.6667, 0.1667, 0.3635], ["N", 0.8333, 0.5, 0.3635], ["N", 0.0, 0.8333, 0.3635], ["N", 1.0, 0.3333, 0.3635], ["H", 0.3333, 1.0, 0.3417], ["H", 0.1667, 0.1667, 0.3417], ["H", 0.3333, 0.5, 0.3417], ["H", 0.5, 0.8333, 0.3417], ["H", 0.6667, 0.6667, 0.3417], ["H", 0.6667, 0.1667, 0.3417], ["H", 0.8333, 0.5, 0.3417], ["H", 0.0, 0.8333, 0.3417], ["H", 1.0, 0.3333, 0.3417], ["Ga", 0.009, 0.5058, 0.0019], ["Ga", 0.1716, 0.8364, 0.0], ["Ga", 0.0005, 0.0035, 0.0012], ["Ga", 0.1692, 0.3344, 0.0002], ["Ga", 0.34, 0.6718, 0.9991], ["Ga", 0.3324, 0.1672, 0.9993], ["Ga", 0.505, 0.5053, 0.9988], ["Ga", 0.6707, 0.8376, 0.0009], ["Ga", 0.5048, 0.0025, 0.0037], ["Ga", 0.6682, 0.3341, 0.0016], ["Ga", 0.8418, 0.6678, 0.0003], ["Ga", 0.8372, 0.1734, 0.0016], ["N", 0.175, 0.6735, 0.0144], ["N", 0.3348, 0.0038, 0.0138], ["N", 0.1692, 0.1699, 0.0142], ["N", 0.3359, 0.5023, 0.0124], ["N", 0.5039, 0.8346, 0.0152], ["N", 0.4993, 0.3355, 0.0126], ["N", 0.6745, 0.669, 0.0131], ["N", 0.8351, 0.0053, 0.014], ["N", 0.6701, 0.1702, 0.015], ["N", 0.8373, 0.4994, 0.0142], ["N", 0.0053, 0.8379, 0.0134], ["N", 0.0068, 0.3377, 0.0148], ["Ga", 0.1686, 0.6681, 0.0556], ["Ga", 0.3326, 0.0004, 0.0555], ["Ga", 0.1674, 0.1675, 0.0555], ["Ga", 0.3336, 0.5005, 0.0548], ["Ga", 0.5002, 0.8327, 0.0561], ["Ga", 0.4992, 0.3336, 0.0549], ["Ga", 0.6677, 0.6667, 0.0551], ["Ga", 0.8334, 0.0006, 0.0557], ["Ga", 0.6675, 0.1674, 0.0563], ["Ga", 0.834, 0.5, 0.0557], ["Ga", 0.0009, 0.8339, 0.0554], ["Ga", 0.0014, 0.334, 0.0559], ["N", 0.0, 0.5, 0.0691], ["N", 0.1667, 0.8333, 0.0691], ["N", 0.0, 0.0, 0.0691], ["N", 0.1667, 0.3333, 0.0691], ["N", 0.3333, 0.6667, 0.0691], ["N", 0.3333, 0.1667, 0.0691], ["N", 0.5, 0.5, 0.0691], ["N", 0.6667, 0.8333, 0.0691], ["N", 0.5, 0.0, 0.0691], ["N", 0.6667, 0.3333, 0.0691], ["N", 0.8333, 0.6667, 0.0691], ["N", 0.8333, 0.1667, 0.0691], ["Ga", 0.0, 0.5, 0.1109], ["Ga", 0.1667, 0.8333, 0.1109], ["Ga", 0.0, 0.0, 0.1109], ["Ga", 0.1667, 0.3333, 0.1109], ["Ga", 0.3333, 0.6667, 0.1109], ["Ga", 0.3333, 0.1667, 0.1109], ["Ga", 0.5, 0.5, 0.1109], ["Ga", 0.6667, 0.8333, 0.1109], ["Ga", 0.5, 0.0, 0.1109], ["Ga", 0.6667, 0.3333, 0.1109], ["Ga", 0.8333, 0.6667, 0.1109], ["Ga", 0.8333, 0.1667, 0.1109], ["N", 0.1667, 0.6667, 0.1245], ["N", 0.3333, 1.0, 0.1245], ["N", 0.1667, 0.1667, 0.1245], ["N", 0.3333, 0.5, 0.1245], ["N", 0.5, 0.8333, 0.1245], ["N", 0.5, 0.3333, 0.1245], ["N", 0.6667, 0.6667, 0.1245], ["N", 0.8333, 1.0, 0.1245], ["N", 0.6667, 0.1667, 0.1245], ["N", 0.8333, 0.5, 0.1245], ["N", 0.0, 0.8333, 0.1245], ["N", 1.0, 0.3333, 0.1245], ["Ga", 0.1667, 0.6667, 0.1663], ["Ga", 0.3333, 1.0, 0.1663], ["Ga", 0.1667, 0.1667, 0.1663], ["Ga", 0.3333, 0.5, 0.1663], ["Ga", 0.5, 0.8333, 0.1663], ["Ga", 0.5, 0.3333, 0.1663], ["Ga", 0.6667, 0.6667, 0.1663], ["Ga", 0.8333, 1.0, 0.1663], ["Ga", 0.6667, 0.1667, 0.1663], ["Ga", 0.8333, 0.5, 0.1663], ["Ga", 0.0, 0.8333, 0.1663], ["Ga", 1.0, 0.3333, 0.1663], ["N", 0.0, 0.5, 0.18], ["N", 0.1667, 0.8333, 0.18], ["N", 0.0, 0.0, 0.18], ["N", 0.1667, 0.3333, 0.18], ["N", 0.3333, 0.6667, 0.18], ["N", 0.3333, 0.1667, 0.18], ["N", 0.5, 0.5, 0.18], ["N", 0.6667, 0.8333, 0.18], ["N", 0.5, 0.0, 0.18], ["N", 0.6667, 0.3333, 0.18], ["N", 0.8333, 0.6667, 0.18], ["N", 0.8333, 0.1667, 0.18], ["Ga", 0.0, 0.5, 0.2217], ["Ga", 0.1667, 0.8333, 0.2217], ["Ga", 0.0, 0.0, 0.2217], ["Ga", 0.1667, 0.3333, 0.2217], ["Ga", 0.3333, 0.6667, 0.2217], ["Ga", 0.3333, 0.1667, 0.2217], ["Ga", 0.5, 0.5, 0.2217], ["Ga", 0.6667, 0.8333, 0.2217], ["Ga", 0.5, 0.0, 0.2217], ["Ga", 0.6667, 0.3333, 0.2217], ["Ga", 0.8333, 0.6667, 0.2217], ["Ga", 0.8333, 0.1667, 0.2217], ["N", 0.1667, 0.6667, 0.2354], ["N", 0.3333, 1.0, 0.2354], ["N", 0.1667, 0.1667, 0.2354], ["N", 0.3333, 0.5, 0.2354], ["N", 0.5, 0.8333, 0.2354], ["N", 0.5, 0.3333, 0.2354], ["N", 0.6667, 0.6667, 0.2354], ["N", 0.8333, 1.0, 0.2354], ["N", 0.6667, 0.1667, 0.2354], ["N", 0.8333, 0.5, 0.2354], ["N", 0.0, 0.8333, 0.2354], ["N", 1.0, 0.3333, 0.2354], ["H", 0.3333, 1.0, 0.2572], ["H", 0.1667, 0.1667, 0.2572], ["H", 0.3333, 0.5, 0.2572], ["H", 0.5, 0.8333, 0.2572], ["H", 0.6667, 0.6667, 0.2572], ["H", 0.6667, 0.1667, 0.2572], ["H", 0.8333, 0.5, 0.2572], ["H", 0.0, 0.8333, 0.2572], ["H", 1.0, 0.3333, 0.2572], ["O", 0.4931, 0.0008, 0.9649], ["O", 0.6331, 0.2929, 0.735], ["O", 0.3727, 0.8713, 0.6867], ["O", 0.2713, 0.5693, 0.8544], ["O", 0.935, 0.9296, 0.6875], ["O", 0.7553, 0.6667, 0.7346], ["O", 0.654, 0.3333, 0.9623], ["Ta", 0.8172, 0.9837, 0.6666], ["O", 0.7579, 0.087, 0.6906], ["O", 0.7046, 0.1908, 0.911], ["O", 0.4271, 0.1594, 0.8657], ["O", 0.3688, 0.5529, 0.7903], ["Ti", 0.8222, 0.6587, 0.7685], ["O", 0.6564, 0.0845, 0.8637], ["O", 0.979, 0.9774, 0.6383], ["O", 0.4678, 0.4675, 0.6363], ["O", 0.528, 0.164, 0.6848], ["O", 0.4817, 0.9937, 0.6359], ["O", 0.0465, 0.2355, 0.6888], ["Ti", 0.7473, 0.8106, 0.8283], ["O", 0.1432, 0.3106, 0.9585], ["Ta", 0.5307, 0.3489, 0.7556], ["Ta", 0.1482, 0.1479, 0.9385], ["O", 0.2024, 0.9872, 0.6824], ["O", 0.9489, 0.2786, 0.7927], ["Ti", 0.4792, 0.0257, 0.8758], ["Ta", 0.205, 0.2734, 0.7104], ["O", 0.2454, 0.9332, 0.7941], ["O", 0.7146, 0.7221, 0.9165], ["Ta", 0.8308, 0.1435, 0.884], ["Ta", 0.3883, 0.8928, 0.7293], ["O", 0.3401, 0.7854, 0.767], ["O", 0.1345, 0.5471, 0.7668], ["O", 0.3886, 0.8494, 0.8639], ["Ta", 0.3697, 0.5188, 0.8291], ["O", 0.0627, 0.5256, 0.9634], ["Ti", 0.3219, 0.6632, 0.6769], ["O", 0.0856, 0.0885, 0.7936], ["Ta", 0.5493, 0.6918, 0.9369], ["O", 0.6936, 0.8746, 0.6384], ["O", 0.3702, 0.2017, 0.7738], ["O", 0.5104, 0.539, 0.96], ["Ta", 0.3318, 0.5997, 0.7524], ["O", 0.1139, 0.6786, 0.8184], ["Ti", 0.9496, 0.4051, 0.7655], ["O", 0.6021, 0.3969, 0.9025], ["Ta", 0.8865, 0.8405, 0.8979], ["O", 0.0042, 0.0245, 0.9625], ["O", 0.8674, 0.2969, 0.736], ["Ti", 0.7059, 0.1982, 0.7103], ["O", 0.9017, 0.6601, 0.9634], ["O", 0.7875, 0.7468, 0.7979], ["O", 0.5518, 0.6891, 0.8349], ["Ta", 0.0113, 0.185, 0.8155], ["O", 0.8351, 0.3671, 0.6834], ["O", 0.0235, 0.8147, 0.7673], ["O", 0.2982, 0.6883, 0.7196], ["O", 0.2855, 0.2667, 0.906], ["Ta", 0.3412, 0.6871, 0.8873], ["Ta", 0.432, 0.3138, 0.8818], ["O", 0.1908, 0.8187, 0.9593], ["O", 0.1787, 0.8753, 0.6368], ["Ta", 0.033, 0.8629, 0.6647], ["O", 0.664, 0.8348, 0.9622], ["O", 0.8494, 0.7972, 0.8597], ["O", 0.9188, 0.5535, 0.7735], ["O", 0.9526, 0.4735, 0.6375], ["Ta", 0.3718, 0.8676, 0.9403], ["O", 0.6551, 0.4839, 0.7804], ["O", 0.4453, 0.4204, 0.8506], ["O", 0.2779, 0.9661, 0.738], ["Ta", 0.1894, 0.029, 0.7698], ["O", 0.1413, 0.517, 0.6808], ["O", 0.8698, 0.1648, 0.6408], ["O", 0.8558, 0.2334, 0.9639], ["O", 0.8731, 0.6812, 0.6375], ["O", 0.4951, 0.8291, 0.9143], ["Ta", 0.3822, 0.0285, 0.6631], ["O", 0.8408, 0.9979, 0.8226], ["O", 0.6833, 0.8141, 0.6918], ["O", 0.4284, 0.5874, 0.688], ["Ta", 0.1368, 0.7281, 0.783], ["O", 0.3809, 0.707, 0.9602], ["Ta", 0.009, 0.355, 0.6616], ["O", 0.9037, 0.465, 0.9229], ["O", 0.0576, 0.0116, 0.9089], ["O", 0.4172, 0.5822, 0.9038], ["O", 0.228, 0.418, 0.7354], ["O", 0.1403, 0.3687, 0.6358], ["Ti", 0.0015, 0.3525, 0.9444], ["O", 0.4755, 0.4399, 0.7309], ["O", 0.2134, 0.6878, 0.9129], ["O", 0.1584, 0.1281, 0.7348], ["Ti", 0.4928, 0.3592, 0.6588], ["O", 0.3831, 0.1815, 0.6379], ["O", 0.9803, 0.2625, 0.9105], ["Ti", 0.0231, 0.6626, 0.939], ["O", 0.3995, 0.0014, 0.9115], ["O", 0.522, 0.6927, 0.7415], ["Ta", 0.7129, 0.347, 0.9256], ["O", 0.1977, 0.3303, 0.8245], ["O", 0.9541, 0.2169, 0.8536], ["Ta", 0.8235, 0.5196, 0.6647], ["O", 0.3444, 0.2966, 0.6851], ["O", 0.5727, 0.0298, 0.7316], ["O", 0.9763, 0.7388, 0.9093], ["O", 0.3386, 0.6829, 0.6394], ["O", 0.6578, 0.5145, 0.6828], ["O", 0.9655, 0.6827, 0.6844], ["Ta", 0.6012, 0.6436, 0.7089], ["O", 0.668, 0.3868, 0.6381], ["O", 0.8124, 0.977, 0.8939], ["O", 0.2898, 0.1501, 0.9599]]}, "structure_after_r2scan": {"lattice_angstrom": [[9.567, 5.524, 0.0], [-9.567, 5.524, 0.0], [0.0, 0.0, 46.851]], "sites_fractional": [["Ga", 0.994, 0.4964, 0.599], ["Ga", 0.1663, 0.8343, 0.5981], ["Ga", 0.9966, 0.9959, 0.5994], ["Ga", 0.1648, 0.3361, 0.5987], ["Ga", 0.333, 0.6667, 0.6004], ["Ga", 0.3367, 0.165, 0.5982], ["Ga", 0.4959, 0.4971, 0.5971], ["Ga", 0.666, 0.834, 0.5989], ["Ga", 0.4974, 0.996, 0.5975], ["Ga", 0.6657, 0.3359, 0.5988], ["Ga", 0.8355, 0.6671, 0.5985], ["Ga", 0.8361, 0.1633, 0.6011], ["N", 0.164, 0.6641, 0.5864], ["N", 0.3326, 0.9989, 0.5837], ["N", 0.1668, 0.1666, 0.5872], ["N", 0.3308, 0.5008, 0.5848], ["N", 0.4991, 0.8301, 0.5849], ["N", 0.4995, 0.332, 0.5839], ["N", 0.6661, 0.666, 0.5862], ["N", 0.8332, 0.9997, 0.585], ["N", 0.6688, 0.1671, 0.5873], ["N", 0.8313, 0.4998, 0.5844], ["N", 0.9996, 0.8334, 0.5843], ["N", 0.9954, 0.3309, 0.5849], ["Ga", 0.1664, 0.6661, 0.5442], ["Ga", 0.3331, 0.9999, 0.5429], ["Ga", 0.1666, 0.1666, 0.5443], ["Ga", 0.3326, 0.5005, 0.5435], ["Ga", 0.4997, 0.8323, 0.5435], ["Ga", 0.5002, 0.333, 0.543], ["Ga", 0.6671, 0.667, 0.5439], ["Ga", 0.8335, 0.0005, 0.5437], ["Ga", 0.6679, 0.1672, 0.5444], ["Ga", 0.8333, 0.5001, 0.5433], ["Ga", 0.0, 0.8335, 0.5433], ["Ga", 0.9987, 0.3327, 0.5437], ["N", 0.0, 0.5, 0.5298], ["N", 0.1667, 0.8333, 0.5298], ["N", 0.0, 0.0, 0.5298], ["N", 0.1667, 0.3333, 0.5298], ["N", 0.3333, 0.6667, 0.5298], ["N", 0.3333, 0.1667, 0.5298], ["N", 0.5, 0.5, 0.5298], ["N", 0.6667, 0.8333, 0.5298], ["N", 0.5, 0.0, 0.5298], ["N", 0.6667, 0.3333, 0.5298], ["N", 0.8333, 0.6667, 0.5298], ["N", 0.8333, 0.1667, 0.5298], ["Ga", 0.0, 0.5, 0.488], ["Ga", 0.1667, 0.8333, 0.488], ["Ga", 0.0, 0.0, 0.488], ["Ga", 0.1667, 0.3333, 0.488], ["Ga", 0.3333, 0.6667, 0.488], ["Ga", 0.3333, 0.1667, 0.488], ["Ga", 0.5, 0.5, 0.488], ["Ga", 0.6667, 0.8333, 0.488], ["Ga", 0.5, 0.0, 0.488], ["Ga", 0.6667, 0.3333, 0.488], ["Ga", 0.8333, 0.6667, 0.488], ["Ga", 0.8333, 0.1667, 0.488], ["N", 0.1667, 0.6667, 0.4743], ["N", 0.3333, 1.0, 0.4743], ["N", 0.1667, 0.1667, 0.4743], ["N", 0.3333, 0.5, 0.4743], ["N", 0.5, 0.8333, 0.4743], ["N", 0.5, 0.3333, 0.4743], ["N", 0.6667, 0.6667, 0.4743], ["N", 0.8333, 1.0, 0.4743], ["N", 0.6667, 0.1667, 0.4743], ["N", 0.8333, 0.5, 0.4743], ["N", 0.0, 0.8333, 0.4743], ["N", 1.0, 0.3333, 0.4743], ["Ga", 0.1667, 0.6667, 0.4326], ["Ga", 0.3333, 1.0, 0.4326], ["Ga", 0.1667, 0.1667, 0.4326], ["Ga", 0.3333, 0.5, 0.4326], ["Ga", 0.5, 0.8333, 0.4326], ["Ga", 0.5, 0.3333, 0.4326], ["Ga", 0.6667, 0.6667, 0.4326], ["Ga", 0.8333, 1.0, 0.4326], ["Ga", 0.6667, 0.1667, 0.4326], ["Ga", 0.8333, 0.5, 0.4326], ["Ga", 0.0, 0.8333, 0.4326], ["Ga", 1.0, 0.3333, 0.4326], ["N", 0.0, 0.5, 0.4189], ["N", 0.1667, 0.8333, 0.4189], ["N", 0.0, 0.0, 0.4189], ["N", 0.1667, 0.3333, 0.4189], ["N", 0.3333, 0.6667, 0.4189], ["N", 0.3333, 0.1667, 0.4189], ["N", 0.5, 0.5, 0.4189], ["N", 0.6667, 0.8333, 0.4189], ["N", 0.5, 0.0, 0.4189], ["N", 0.6667, 0.3333, 0.4189], ["N", 0.8333, 0.6667, 0.4189], ["N", 0.8333, 0.1667, 0.4189], ["Ga", 0.0, 0.5, 0.3771], ["Ga", 0.1667, 0.8333, 0.3771], ["Ga", 0.0, 0.0, 0.3771], ["Ga", 0.1667, 0.3333, 0.3771], ["Ga", 0.3333, 0.6667, 0.3771], ["Ga", 0.3333, 0.1667, 0.3771], ["Ga", 0.5, 0.5, 0.3771], ["Ga", 0.6667, 0.8333, 0.3771], ["Ga", 0.5, 0.0, 0.3771], ["Ga", 0.6667, 0.3333, 0.3771], ["Ga", 0.8333, 0.6667, 0.3771], ["Ga", 0.8333, 0.1667, 0.3771], ["N", 0.1667, 0.6667, 0.3635], ["N", 0.3333, 1.0, 0.3635], ["N", 0.1667, 0.1667, 0.3635], ["N", 0.3333, 0.5, 0.3635], ["N", 0.5, 0.8333, 0.3635], ["N", 0.5, 0.3333, 0.3635], ["N", 0.6667, 0.6667, 0.3635], ["N", 0.8333, 1.0, 0.3635], ["N", 0.6667, 0.1667, 0.3635], ["N", 0.8333, 0.5, 0.3635], ["N", 0.0, 0.8333, 0.3635], ["N", 1.0, 0.3333, 0.3635], ["H", 0.3333, 1.0, 0.3417], ["H", 0.1667, 0.1667, 0.3417], ["H", 0.3333, 0.5, 0.3417], ["H", 0.5, 0.8333, 0.3417], ["H", 0.6667, 0.6667, 0.3417], ["H", 0.6667, 0.1667, 0.3417], ["H", 0.8333, 0.5, 0.3417], ["H", 0.0, 0.8333, 0.3417], ["H", 1.0, 0.3333, 0.3417], ["Ga", 0.0064, 0.5021, 0.0016], ["Ga", 0.1693, 0.8339, 0.999], ["Ga", 0.9981, 0.002, 0.0004], ["Ga", 0.1669, 0.3325, 0.0001], ["Ga", 0.3376, 0.6695, 0.9992], ["Ga", 0.3262, 0.165, 0.9973], ["Ga", 0.5021, 0.5024, 0.9993], ["Ga", 0.6683, 0.835, 0.0001], ["Ga", 0.5014, 0.0005, 0.0027], ["Ga", 0.6652, 0.3317, 0.0009], ["Ga", 0.84, 0.665, 0.9995], ["Ga", 0.8349, 0.1706, 0.0023], ["N", 0.1722, 0.6714, 0.014], ["N", 0.3318, 0.0028, 0.0129], ["N", 0.1659, 0.1676, 0.014], ["N", 0.3337, 0.5007, 0.0128], ["N", 0.5022, 0.8336, 0.0148], ["N", 0.4957, 0.3316, 0.0122], ["N", 0.6731, 0.6671, 0.0129], ["N", 0.8324, 0.002, 0.014], ["N", 0.6667, 0.1676, 0.0147], ["N", 0.8349, 0.4966, 0.0139], ["N", 0.0036, 0.8359, 0.0127], ["N", 0.0046, 0.3355, 0.0151], ["Ga", 0.1682, 0.668, 0.0554], ["Ga", 0.3322, 0.0007, 0.055], ["Ga", 0.167, 0.1671, 0.0553], ["Ga", 0.3331, 0.5002, 0.0549], ["Ga", 0.5002, 0.8328, 0.0558], ["Ga", 0.4983, 0.3326, 0.0546], ["Ga", 0.6678, 0.6667, 0.0549], ["Ga", 0.833, 0.9999, 0.0556], ["Ga", 0.6668, 0.167, 0.0561], ["Ga", 0.8335, 0.4996, 0.0555], ["Ga", 0.0008, 0.8337, 0.0549], ["Ga", 0.0013, 0.3339, 0.0561], ["N", 0.0, 0.5, 0.0691], ["N", 0.1667, 0.8333, 0.0691], ["N", 0.0, 0.0, 0.0691], ["N", 0.1667, 0.3333, 0.0691], ["N", 0.3333, 0.6667, 0.0691], ["N", 0.3333, 0.1667, 0.0691], ["N", 0.5, 0.5, 0.0691], ["N", 0.6667, 0.8333, 0.0691], ["N", 0.5, 0.0, 0.0691], ["N", 0.6667, 0.3333, 0.0691], ["N", 0.8333, 0.6667, 0.0691], ["N", 0.8333, 0.1667, 0.0691], ["Ga", 0.0, 0.5, 0.1109], ["Ga", 0.1667, 0.8333, 0.1109], ["Ga", 0.0, 0.0, 0.1109], ["Ga", 0.1667, 0.3333, 0.1109], ["Ga", 0.3333, 0.6667, 0.1109], ["Ga", 0.3333, 0.1667, 0.1109], ["Ga", 0.5, 0.5, 0.1109], ["Ga", 0.6667, 0.8333, 0.1109], ["Ga", 0.5, 0.0, 0.1109], ["Ga", 0.6667, 0.3333, 0.1109], ["Ga", 0.8333, 0.6667, 0.1109], ["Ga", 0.8333, 0.1667, 0.1109], ["N", 0.1667, 0.6667, 0.1245], ["N", 0.3333, 1.0, 0.1245], ["N", 0.1667, 0.1667, 0.1245], ["N", 0.3333, 0.5, 0.1245], ["N", 0.5, 0.8333, 0.1245], ["N", 0.5, 0.3333, 0.1245], ["N", 0.6667, 0.6667, 0.1245], ["N", 0.8333, 1.0, 0.1245], ["N", 0.6667, 0.1667, 0.1245], ["N", 0.8333, 0.5, 0.1245], ["N", 0.0, 0.8333, 0.1245], ["N", 1.0, 0.3333, 0.1245], ["Ga", 0.1667, 0.6667, 0.1663], ["Ga", 0.3333, 1.0, 0.1663], ["Ga", 0.1667, 0.1667, 0.1663], ["Ga", 0.3333, 0.5, 0.1663], ["Ga", 0.5, 0.8333, 0.1663], ["Ga", 0.5, 0.3333, 0.1663], ["Ga", 0.6667, 0.6667, 0.1663], ["Ga", 0.8333, 1.0, 0.1663], ["Ga", 0.6667, 0.1667, 0.1663], ["Ga", 0.8333, 0.5, 0.1663], ["Ga", 0.0, 0.8333, 0.1663], ["Ga", 1.0, 0.3333, 0.1663], ["N", 0.0, 0.5, 0.18], ["N", 0.1667, 0.8333, 0.18], ["N", 0.0, 0.0, 0.18], ["N", 0.1667, 0.3333, 0.18], ["N", 0.3333, 0.6667, 0.18], ["N", 0.3333, 0.1667, 0.18], ["N", 0.5, 0.5, 0.18], ["N", 0.6667, 0.8333, 0.18], ["N", 0.5, 0.0, 0.18], ["N", 0.6667, 0.3333, 0.18], ["N", 0.8333, 0.6667, 0.18], ["N", 0.8333, 0.1667, 0.18], ["Ga", 0.0, 0.5, 0.2217], ["Ga", 0.1667, 0.8333, 0.2217], ["Ga", 0.0, 0.0, 0.2217], ["Ga", 0.1667, 0.3333, 0.2217], ["Ga", 0.3333, 0.6667, 0.2217], ["Ga", 0.3333, 0.1667, 0.2217], ["Ga", 0.5, 0.5, 0.2217], ["Ga", 0.6667, 0.8333, 0.2217], ["Ga", 0.5, 0.0, 0.2217], ["Ga", 0.6667, 0.3333, 0.2217], ["Ga", 0.8333, 0.6667, 0.2217], ["Ga", 0.8333, 0.1667, 0.2217], ["N", 0.1667, 0.6667, 0.2354], ["N", 0.3333, 1.0, 0.2354], ["N", 0.1667, 0.1667, 0.2354], ["N", 0.3333, 0.5, 0.2354], ["N", 0.5, 0.8333, 0.2354], ["N", 0.5, 0.3333, 0.2354], ["N", 0.6667, 0.6667, 0.2354], ["N", 0.8333, 1.0, 0.2354], ["N", 0.6667, 0.1667, 0.2354], ["N", 0.8333, 0.5, 0.2354], ["N", 0.0, 0.8333, 0.2354], ["N", 1.0, 0.3333, 0.2354], ["H", 0.3333, 1.0, 0.2572], ["H", 0.1667, 0.1667, 0.2572], ["H", 0.3333, 0.5, 0.2572], ["H", 0.5, 0.8333, 0.2572], ["H", 0.6667, 0.6667, 0.2572], ["H", 0.6667, 0.1667, 0.2572], ["H", 0.8333, 0.5, 0.2572], ["H", 0.0, 0.8333, 0.2572], ["H", 1.0, 0.3333, 0.2572], ["O", 0.4858, 0.9933, 0.9638], ["O", 0.6126, 0.2619, 0.7364], ["O", 0.3526, 0.8511, 0.6862], ["O", 0.2505, 0.5367, 0.8569], ["O", 0.9207, 0.9114, 0.6875], ["O", 0.7334, 0.6304, 0.7342], ["O", 0.6518, 0.3252, 0.9617], ["Ta", 0.805, 0.9647, 0.6661], ["O", 0.7502, 0.0692, 0.6906], ["O", 0.7207, 0.1745, 0.9149], ["O", 0.4009, 0.1185, 0.86], ["O", 0.3441, 0.5373, 0.7931], ["Ti", 0.7963, 0.6284, 0.7687], ["O", 0.6494, 0.0734, 0.8664], ["O", 0.9671, 0.9624, 0.6383], ["O", 0.4598, 0.4573, 0.6352], ["O", 0.5229, 0.1426, 0.6844], ["O", 0.4654, 0.9714, 0.6355], ["O", 0.0588, 0.241, 0.6904], ["Ti", 0.7288, 0.7854, 0.8292], ["O", 0.1397, 0.3108, 0.9594], ["Ta", 0.506, 0.3153, 0.7562], ["Ta", 0.1255, 0.1389, 0.9359], ["O", 0.1914, 0.9726, 0.6822], ["O", 0.9349, 0.2555, 0.7925], ["Ti", 0.4643, 0.9989, 0.8728], ["Ta", 0.2202, 0.2699, 0.7118], ["O", 0.2214, 0.906, 0.7939], ["O", 0.7029, 0.6982, 0.9163], ["Ta", 0.8241, 0.1189, 0.8856], ["Ta", 0.3697, 0.87, 0.7288], ["O", 0.3201, 0.7646, 0.7669], ["O", 0.1116, 0.53, 0.7636], ["O", 0.3837, 0.8203, 0.8621], ["Ta", 0.3506, 0.4912, 0.8309], ["O", 0.0549, 0.5141, 0.9631], ["Ti", 0.3122, 0.6459, 0.6766], ["O", 0.0636, 0.0653, 0.7922], ["Ta", 0.5429, 0.6794, 0.9369], ["O", 0.6815, 0.8601, 0.6378], ["O", 0.3512, 0.1704, 0.7755], ["O", 0.5034, 0.5295, 0.9606], ["Ta", 0.3174, 0.5819, 0.7542], ["O", 0.0884, 0.6455, 0.8174], ["Ti", 0.9301, 0.3806, 0.765], ["O", 0.5892, 0.3472, 0.8992], ["Ta", 0.8743, 0.8138, 0.8971], ["O", 0.9902, 0.0192, 0.9618], ["O", 0.8505, 0.276, 0.7355], ["Ti", 0.685, 0.1725, 0.7096], ["O", 0.8969, 0.6508, 0.9627], ["O", 0.7623, 0.721, 0.7981], ["O", 0.5338, 0.6615, 0.8367], ["Ta", 0.994, 0.1602, 0.8155], ["O", 0.8252, 0.349, 0.683], ["O", 0.9993, 0.7882, 0.7669], ["O", 0.3013, 0.6724, 0.7194], ["O", 0.2721, 0.2327, 0.9032], ["Ta", 0.3296, 0.6652, 0.8879], ["Ta", 0.4167, 0.2725, 0.879], ["O", 0.1852, 0.8107, 0.9583], ["O", 0.1711, 0.8655, 0.6367], ["Ta", 0.0219, 0.847, 0.6648], ["O", 0.6588, 0.8272, 0.9615], ["O", 0.8376, 0.7696, 0.8589], ["O", 0.8919, 0.5243, 0.7734], ["O", 0.9442, 0.4604, 0.6377], ["Ta", 0.3663, 0.8574, 0.9394], ["O", 0.6249, 0.4574, 0.7802], ["O", 0.4335, 0.3922, 0.8503], ["O", 0.2541, 0.9387, 0.7377], ["Ta", 0.1678, 0.0018, 0.7692], ["O", 0.1296, 0.5137, 0.6797], ["O", 0.8645, 0.1522, 0.6412], ["O", 0.8541, 0.2266, 0.9645], ["O", 0.8674, 0.6689, 0.6374], ["O", 0.4865, 0.8122, 0.914], ["Ta", 0.3697, 0.0125, 0.6624], ["O", 0.8247, 0.974, 0.8235], ["O", 0.6652, 0.7856, 0.6911], ["O", 0.408, 0.5527, 0.688], ["Ta", 0.1129, 0.7022, 0.7826], ["O", 0.3742, 0.7001, 0.9602], ["Ta", 0.003, 0.3377, 0.6633], ["O", 0.9018, 0.4489, 0.9213], ["O", 0.0384, 0.986, 0.9089], ["O", 0.4037, 0.5626, 0.9059], ["O", 0.2169, 0.4022, 0.738], ["O", 0.1322, 0.3563, 0.6364], ["Ti", 0.9962, 0.3393, 0.944], ["O", 0.4372, 0.3866, 0.729], ["O", 0.2038, 0.6746, 0.9129], ["O", 0.1569, 0.1149, 0.7341], ["Ti", 0.4863, 0.3495, 0.6576], ["O", 0.3819, 0.168, 0.637], ["O", 0.988, 0.2182, 0.9141], ["Ti", 0.0178, 0.6479, 0.9386], ["O", 0.3968, 0.9877, 0.9091], ["O", 0.5027, 0.6484, 0.7422], ["Ta", 0.7101, 0.3269, 0.9252], ["O", 0.1827, 0.3023, 0.825], ["O", 0.9416, 0.1967, 0.8548], ["Ta", 0.8192, 0.5034, 0.6642], ["O", 0.3331, 0.271, 0.6819], ["O", 0.5562, 0.0023, 0.7305], ["O", 0.9668, 0.7143, 0.9078], ["O", 0.3356, 0.6672, 0.6393], ["O", 0.6454, 0.4954, 0.6822], ["O", 0.9562, 0.6672, 0.6844], ["Ta", 0.5836, 0.6154, 0.7076], ["O", 0.6619, 0.3761, 0.6376], ["O", 0.7937, 0.9455, 0.8918], ["O", 0.2718, 0.1492, 0.9587]]}, "definitions": "The barrier for holes is the channel's valence edge less the insulator's, and that for electrons is the insulator's conduction edge less the channel's. By our own rule, the glass's valence edge passes over one filled level for every 20 anions, which in oxides usually puts it 0.2 to 0.7 eV under the highest, and with nitrogen can put it further. Its conduction edge passes over up to as many empty levels that are spread over fewer than ten atoms.", "run_times": ["r²SCAN and HSE06 on the channel's crystal (4 atoms): 11 s on 16 vCPUs (Intel Xeon).", "melt, quench and vibrations of the glass with PET-MAD, 6 runs (97 atoms): 1,392 to 2,177 s each on 4 vCPUs (AMD EPYC).", "r²SCAN relaxation of the glass in the DFT code, 6 runs (97 atoms): 193 to 1,051 s each on 16 vCPUs (AMD EPYC, Intel Xeon).", "levels of the glass in the DFT code, once with HSE06 and twice with dielectric-dependent PBE0, 6 runs (97 atoms): 262 to 552 s each on 16 vCPUs (AMD EPYC, Intel Xeon).", "melt and quench of the insulator on the channel with PET-MAD, 10 runs (281 atoms): 668 to 3,805 s each on 16 vCPUs (AMD EPYC, Intel Xeon).", "r²SCAN relaxation of the stack in the DFT code, 10 runs (371 atoms): 432 to 1,007 s each on 16 vCPUs (AMD EPYC, Intel Xeon)."]}